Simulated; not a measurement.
{"formula": "MgSO3", "space_group": "P2_1/c", "property": "effective masses", "method": {"name": "r²SCAN without spin–orbit coupling or phonons, as the bare bands' conductivity masses, averaged over each edge's carriers at 300 K", "program": "The DFT code and BoltzTraP2 26.3.1"}, "notes": ["A carrier's mass is the harmonic mean over directions.", "The distance to the next band is the least at one k-point, among the states within 0.1 eV of the edge.", "Coordinates of k are in the reciprocal axes of the conventional cell.", "The remaining notes are on the crystal's structure and ground state.", "The gap in r²SCAN is typically 20 to 30% too narrow, by our tests."], "caution": "Some of these results are doubtful; see the notes after them.", "values": {"electron_mass_mₑ": 4.4, "electron_masses_by_direction_mₑ": {"at 3° from a": 2.4, "along b": 5.2, "at 3° from the normal to the ab plane": 12}, "electron_density_of_states_mass_mₑ": 5.9, "effective_density_of_conduction_states_at_300_K_per_cm3": 3.6e+20, "conduction_bottom_at": "near k = (0, 0.22, 0)", "distance_to_the_next_conduction_band_eV": 0.0, "hole_mass_mₑ": 3.8, "hole_masses_by_direction_mₑ": {"at 2° from the normal to the ab plane": 1.8, "at 2° from a": 5.1, "along b": 30}, "hole_density_of_states_mass_mₑ": 5.1, "effective_density_of_valence_states_at_300_K_per_cm3": 2.9e+20, "valence_top_at": "near k = (0, 0.22, 0)", "distance_to_the_next_valence_band_eV": 0.0}, "structure": {"cell": {"a": 5.277, "b": 11.955, "c": 8.05, "beta": 100.6}, "sites": [["Mg", "4e", 0.1046, 0.2458, 0.1597], ["Mg", "4e", 0.3396, 0.5779, 0.1162], ["S", "4e", 0.0761, 0.5182, 0.7426], ["S", "4e", 0.5076, 0.1764, -0.0053], ["O", "4e", 0.0428, 0.5996, 0.2595], ["O", "4e", 0.1078, 0.0805, 0.6597], ["O", "4e", 0.2547, 0.2395, 0.925], ["O", "4e", 0.3272, 0.5131, 0.8732], ["O", "4e", 0.2772, 0.7338, 0.9907], ["O", "4e", 0.4604, 0.161, 0.1766]], "relaxed_in": "r²SCAN", "starting_structure": "a calculated one from the Alexandria database"}, "ground_state": {"method": "r²SCAN", "program": "dft", "energy_above_hull_meV_per_atom": 91, "magnetic_order": "none"}, "notes_on_the_results": {"notes": ["The remaining notes are on the crystal's structure and ground state.", "The crystal's relaxation moved far from the starting structure.", "Another structure of this formula, one from the Materials Project in space group R-3, lies 15 meV per atom below the crystal."], "on_the_method": {"known_error": "We have no test on bands as narrow as its electrons' and holes', whose masses depend strongly on the functional, and whose real carriers often hop as small polarons."}}, "run_times": {"this_property": ["r²SCAN single point with band energies, 7 runs (40 atoms, 24 k-points): from 7 s (bands at 1 k-point) to 73 s (bands at 320 k-points) on 16 vCPUs (AMD EPYC), summing to 4.2 min.", "BoltzTraP2, band interpolation and Boltzmann transport (40 atoms, 10 bands, 456 irreducible k-points): 11 s on 4 vCPUs (AMD EPYC).", "Together these used 68 vCPU-minutes."]}}